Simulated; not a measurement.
{"material": "Pt₃Zn on Si(111)", "family": "metallic compounds on silicon and germanium", "design": {"semiconductor": "Si", "face": "(111)", "contact": "Pt3Zn"}, "name": "Pt₃Zn on Si(111)", "semiconductor": "Si", "semiconductor_face": "(111)", "contact": "Pt3Zn", "contact_structure": "relaxed from COD 1522607", "contact_space_group": "Pm-3m", "spin": "none, so any magnetic order is left out", "terminating_element": null, "segregated_element": null, "method": "Periodic cells of alternating semiconductor and contact, each with two interfaces and its own orientation of the contact, which takes the strain. The learned potential PET-MAD chose each cell's endings and arrangement. Our DFT code then relaxed all but the semiconductor's middle in r²SCAN (PAW, 480 eV). A barrier joins r²SCAN's Fermi level to the bulk's HSE06 band edges through the electrostatic potential in that middle, with spin–orbit coupling in the valence edge. It and the interface energy are means of the cell's two interfaces. The interface energy is against the bulk semiconductor and the strained contact, whose strain energy is the learned potential's, at the chemical potentials given, which are in the middle of any range that is left free, and against the pure element for any added atoms. That with no reservoir has each cell at the potentials that favour it least, of those that the two crystals allow. A relaxation has settled once its forces are under 0.12 eV/Å and the next step promises under 0.03 eV, or once they are under 0.35 eV/Å and two steps have gained under 0.03 eV.", "check_against_measurements": {"summary": "This method failed its comparison with measurements on such contacts. Against published barriers of 12 compound contacts on Si and Ge, half of them sputtered nitrides and most with one reading, it was 0.30 eV off (root mean square). The difference between two contacts was 0.36 eV off, which is worse than the 0.26 eV of predicting none, and had the right sign in only 7 of 18 pairs that differ by 0.2 eV or more. Three of the nitrides, including the worst miss, had an amorphous layer at the interface, which the calculation lacks, but it fails without them too. SiGe and interface energies are unchecked. So these values are this method's, and aren't known to be a real contact's.", "properties": {}}, "notes": ["every interface is clean and at 0 K; the search lets the outer 3 to 4 Å of each crystal mix, which for a reactive metal can take up most or all of the contact, as that may be only 11 Å thick", "the search is short and can miss the lowest arrangement, and the barriers have no image lowering or band bending", "the k-mesh is shifted to leave out the zone's centre, so states at a band's very edge aren't sampled; a negative barrier means that the Fermi level lies in the band, and its size is rough", "VASP supplied the band edges' small steps from the k-mesh to the true extrema, and the spin–orbit shift"], "caution": "Some of these results are doubtful; see the notes after them.", "electron_barrier_eV": 0.7, "hole_barrier_eV": 0.42, "hse06_band_gap_eV": 1.12, "interface_energy_J_per_m2": -1.65, "interface_energy_with_no_reservoir_J_per_m2": -1.59, "values_are": "means over the cells", "cells_without_a_result": 0, "barrier_standard_error_eV": 0.08, "barrier_standard_error_is": "from the 0.14 eV by which such a contact's cells usually scatter", "chemical_potentials_against_the_elements_eV": {"Si": 0.0, "Pt": -0.24, "Zn": -0.73}, "cells": [{"contact_face": "(111)", "contact_strains_percent": [6.7, 6.7], "area_angstrom2": 89.7, "formula": "Pt65Si126Zn20", "electron_barrier_eV": 0.76, "hole_barrier_eV": 0.36, "interface_energy_J_per_m2": -1.82, "k_mesh": [4, 4, 1], "largest_force_eV_per_angstrom": 0.054, "relaxation_settled": true, "thickest_mixed_layer_angstrom": 6.8, "contact_atoms": 85, "contact_atoms_over_3.6_angstrom_from_the_semiconductors": 23, "structure_from_the_learned_potential": {"lattice_angstrom": [[-1.923, 9.993, 0.0], [-7.693, -6.662, 0.0], [3.39, 2.726, 42.389]], "species": ["Si", "Si", "Si", "Zn", "Zn", "Zn", "Pt", "Pt", "Pt", "Pt", "Pt", "Pt", "Pt", "Pt", "Zn", "Pt", "Si", "Si", "Si", "Pt", "Si", "Pt", "Si", "Pt", "Si", "Zn", "Pt", "Si", "Pt", "Si", "Pt", "Pt", "Pt", "Pt", "Si", "Si", "Pt", "Si", "Si", "Si", "Pt", "Si", "Si", "Si", "Si", "Si", "Si", "Si", "Si", "Si", "Si", "Si", "Si", "Si", "Si", "Si", "Si", "Si", "Si", "Si", "Si", "Si", "Si", "Si", "Si", "Si", "Si", "Si", "Si", "Si", "Si", "Si", "Si", "Si", "Si", "Si", "Si", "Si", "Si", "Si", "Si", "Si", "Si", "Si", "Si", "Si", "Si", "Si", "Si", "Si", "Si", "Si", "Si", "Si", "Si", "Si", "Si", "Si", "Si", "Si", "Si", "Si", "Si", "Si", "Si", "Si", "Si", "Si", "Si", "Si", "Si", "Si", "Si", "Si", "Si", "Si", "Si", "Si", "Si", "Si", "Si", "Si", "Si", "Si", "Si", "Si", "Si", "Si", "Si", "Si", "Si", "Si", "Si", "Si", "Si", "Si", "Si", "Si", "Si", "Si", "Si", "Si", "Si", "Si", "Pt", "Zn", "Pt", "Si", "Pt", "Pt", "Pt", "Pt", "Pt", "Si", "Si", "Pt", "Pt", "Zn", "Si", "Pt", "Si", "Si", "Si", "Pt", "Pt", "Pt", "Pt", "Pt", "Pt", "Pt", "Pt", "Zn", "Zn", "Zn", "Zn", "Pt", "Pt", "Pt", "Pt", "Pt", "Pt", "Pt", "Pt", "Pt", "Zn", "Zn", "Zn", "Pt", "Pt", "Pt", "Pt", "Pt", "Pt", "Pt", "Pt", "Pt", "Zn", "Zn", "Zn", "Pt", "Pt", "Pt", "Pt", "Pt", "Pt", "Pt", "Pt", "Pt", "Zn", "Zn", "Zn"], "cartesian_positions_angstrom": [[-1.012, 5.757, -17.43], [-2.914, -0.129, -17.293], [-6.496, 4.971, -17.27], [-4.129, 6.821, -17.289], [-5.807, 1.7, -16.934], [-0.313, 1.651, -17.022], [-6.844, -2.399, -17.027], [-8.051, 3.038, -17.053], [-3.168, 2.304, -16.932], [-2.073, -1.402, -15.399], [-4.499, 0.081, -15.428], [-5.138, 5.699, -15.318], [-2.346, 6.288, -15.452], [-5.99, -4.461, -15.38], [-1.329, 3.561, -15.56], [-7.33, -0.116, -15.404], [-3.912, 3.722, -15.238], [-1.627, 8.614, -15.46], [-5.702, -2.047, -14.97], [-0.733, 1.104, -14.562], [-6.211, 1.455, -14.065], [-7.907, 3.086, -13.945], [-2.71, 0.165, -13.724], [-3.929, -1.963, -13.314], [-3.682, 6.868, -13.388], [-6.647, 5.466, -13.169], [-2.564, 4.477, -13.31], [-8.086, -1.145, -13.364], [-5.178, 3.49, -13.238], [-0.93, 2.743, -12.894], [-6.512, -2.853, -12.721], [-4.63, 0.812, -12.462], [-3.659, 8.308, -11.422], [-1.965, 1.041, -11.582], [-8.437, 2.186, -11.82], [-3.626, 2.852, -11.511], [-1.598, 6.548, -11.633], [-5.624, -1.154, -11.358], [-5.786, 4.818, -10.928], [-6.032, -4.164, -10.686], [-6.029, 2.485, -10.676], [-7.563, -6.088, -10.57], [-3.555, -0.516, -10.487], [-2.329, 4.481, -10.49], [-7.247, 0.335, -10.484], [-3.949, 6.244, -10.349], [-5.815, 3.277, -8.417], [-5.813, -3.386, -8.372], [-1.924, 3.475, -8.314], [-7.677, -6.612, -8.266], [-3.814, -0.001, -8.205], [-7.652, 0.029, -8.197], [-3.886, 6.652, -8.087], [-1.902, 1.188, -7.513], [-5.74, 1.133, -7.441], [-3.914, 4.402, -7.453], [-1.923, 7.803, -7.474], [-7.671, -2.207, -7.474], [-3.914, -2.23, -7.461], [-7.665, 4.426, -7.455], [-7.693, -2.221, -5.104], [-1.923, 7.773, -5.104], [-5.77, 1.11, -5.104], [-7.693, 4.442, -5.104], [-1.923, 1.11, -5.104], [-3.846, 4.442, -5.104], [-3.846, -2.221, -5.104], [-5.77, -1.11, -4.318], [-7.693, 2.221, -4.318], [-3.846, 2.221, -4.318], [-5.77, 5.552, -4.318], [-7.693, -4.442, -4.318], [-1.923, 5.552, -4.318], [-1.923, -1.11, -4.318], [-5.77, -1.11, -1.963], [-7.693, 2.221, -1.963], [-3.846, 2.221, -1.963], [-5.77, 5.552, -1.963], [-7.693, -4.442, -1.963], [-1.923, 5.552, -1.963], [-1.923, -1.11, -1.963], [-3.846, 0.0, -1.178], [-5.77, 3.331, -1.178], [-1.923, 3.331, -1.178], [-3.846, 6.662, -1.178], [-5.77, -3.331, -1.178], [-7.693, 0.0, -1.178], [-1.923, 9.993, -1.178], [-3.846, 0.0, 1.178], [-5.77, 3.331, 1.178], [-1.923, 3.331, 1.178], [-3.846, 6.662, 1.178], [-5.77, -3.331, 1.178], [-7.693, 0.0, 1.178], [-1.923, 9.993, 1.178], [-1.923, 1.11, 1.963], [-3.846, 4.442, 1.963], [-7.693, -2.221, 1.963], [-1.923, 7.773, 1.963], [-3.846, -2.221, 1.963], [-5.77, 1.11, 1.963], [-7.693, 4.442, 1.963], [-1.923, 1.11, 4.318], [-3.846, 4.442, 4.318], [-7.693, -2.221, 4.318], [-1.923, 7.773, 4.318], [-3.846, -2.221, 4.318], [-5.77, 1.11, 4.318], [-7.693, 4.442, 4.318], [-7.693, -4.442, 5.104], [-1.923, 5.552, 5.104], [-5.77, -1.11, 5.104], [-7.693, 2.221, 5.104], [-1.923, -1.11, 5.104], [-3.846, 2.221, 5.104], [-5.77, 5.552, 5.104], [-7.677, 2.246, 7.453], [-5.78, -1.124, 7.455], [-1.933, 5.544, 7.46], [-1.942, -1.124, 7.463], [-3.88, 2.222, 7.462], [-7.694, -4.463, 7.469], [-5.773, 5.548, 7.474], [-1.939, 3.301, 8.212], [-7.7, 0.027, 8.181], [-1.931, 9.958, 8.238], [-3.867, -0.001, 8.233], [-3.849, 6.652, 8.267], [-5.775, -3.344, 8.274], [-5.774, 3.35, 8.337], [-7.68, 0.094, 10.509], [-1.923, 3.324, 10.573], [-9.524, 3.329, 10.6], [-3.901, -0.004, 10.583], [-3.855, 6.686, 10.636], [-5.746, -3.334, 10.643], [-5.768, 3.367, 10.745], [-7.694, -2.148, 11.195], [-1.925, 1.036, 11.324], [-3.773, 4.493, 11.495], [-3.853, -2.198, 11.455], [-1.909, 7.716, 11.499], [-5.784, 1.1, 11.491], [-7.717, 4.493, 11.586], [-0.829, -0.481, 12.962], [-4.09, 2.467, 13.205], [-1.289, 2.44, 13.293], [-8.519, -1.773, 13.322], [-3.62, -2.026, 13.793], [-3.155, 4.759, 13.846], [-8.872, 0.611, 13.779], [-6.365, -5.459, 13.922], [-5.783, 0.806, 13.834], [-4.635, -3.923, 14.658], [-7.41, 2.323, 14.608], [-2.967, 0.55, 14.802], [-5.656, 3.933, 14.894], [-3.432, 7.148, 14.792], [-7.489, -3.588, 15.092], [-7.186, -1.137, 15.126], [-0.685, -0.066, 15.24], [-2.582, 2.836, 15.339], [-4.812, -0.994, 15.567], [-5.797, -2.933, 16.69], [-7.221, -5.387, 16.768], [-2.328, 8.373, 16.946], [-3.109, -2.23, 16.742], [-5.081, 1.004, 16.626], [-7.326, 2.466, 16.945], [-1.116, 3.858, 16.894], [-3.928, 3.541, 17.07], [-3.033, 5.876, 17.046], [-6.109, 5.048, 17.129], [-8.064, -0.094, 17.279], [-2.21, 0.553, 17.265], [-2.114, -1.139, 19.172], [-7.339, -1.99, 19.004], [-5.751, 3.397, 19.104], [-3.746, 1.407, 19.041], [-2.033, 6.773, 19.254], [-5.736, -4.284, 19.068], [-0.954, 2.058, 19.036], [-6.402, 0.691, 19.03], [-4.761, 6.13, 19.029], [-4.715, -1.512, 19.036], [-2.73, 4.098, 19.275], [-8.696, 3.041, 19.062], [-4.328, -3.125, 21.245], [-2.581, 2.398, 21.333], [-8.107, 1.336, 21.039], [-6.292, -0.955, 21.24], [-4.393, 4.621, 21.282], [-0.624, 0.22, 21.019], [-3.601, -0.254, 21.312], [-1.318, 5.048, 21.235], [-7.288, 4.095, 21.167], [-7.302, -3.722, 21.159], [-5.222, 1.855, 21.27], [-3.6, 7.322, 21.283], [-7.017, -5.48, 23.266], [-5.473, -0.181, 23.64], [-2.792, 5.902, 23.363], [-1.187, 3.356, 23.47], [-6.806, 2.371, 23.243], [-2.975, -1.806, 23.479], [-5.998, -2.885, 23.365], [-4.042, 3.328, 23.681], [-2.079, 8.562, 23.177], [-1.99, 0.724, 23.251], [-7.993, -0.19, 23.258], [-6.087, 5.131, 23.272]]}, "structure_relaxed_in_r2scan": {"lattice_angstrom": [[-1.923, 9.993, 0.0], [-7.693, -6.662, 0.0], [3.472, 2.623, 42.193]], "species": ["Si", "Si", "Si", "Zn", "Zn", "Zn", "Pt", "Pt", "Pt", "Pt", "Pt", "Pt", "Pt", "Pt", "Zn", "Pt", "Si", "Si", "Si", "Pt", "Si", "Pt", "Si", "Pt", "Si", "Zn", "Pt", "Si", "Pt", "Si", "Pt", "Pt", "Pt", "Pt", "Si", "Si", "Pt", "Si", "Si", "Si", "Pt", "Si", "Si", "Si", "Si", "Si", "Si", "Si", "Si", "Si", "Si", "Si", "Si", "Si", "Si", "Si", "Si", "Si", "Si", "Si", "Si", "Si", "Si", "Si", "Si", "Si", "Si", "Si", "Si", "Si", "Si", "Si", "Si", "Si", "Si", "Si", "Si", "Si", "Si", "Si", "Si", "Si", "Si", "Si", "Si", "Si", "Si", "Si", "Si", "Si", "Si", "Si", "Si", "Si", "Si", "Si", "Si", "Si", "Si", "Si", "Si", "Si", "Si", "Si", "Si", "Si", "Si", "Si", "Si", "Si", "Si", "Si", "Si", "Si", "Si", "Si", "Si", "Si", "Si", "Si", "Si", "Si", "Si", "Si", "Si", "Si", "Si", "Si", "Si", "Si", "Si", "Si", "Si", "Si", "Si", "Si", "Si", "Si", "Si", "Si", "Si", "Si", "Si", "Si", "Pt", "Zn", "Pt", "Si", "Pt", "Pt", "Pt", "Pt", "Pt", "Si", "Si", "Pt", "Pt", "Zn", "Si", "Pt", "Si", "Si", "Si", "Pt", "Pt", "Pt", "Pt", "Pt", "Pt", "Pt", "Pt", "Zn", "Zn", "Zn", "Zn", "Pt", "Pt", "Pt", "Pt", "Pt", "Pt", "Pt", "Pt", "Pt", "Zn", "Zn", "Zn", "Pt", "Pt", "Pt", "Pt", "Pt", "Pt", "Pt", "Pt", "Pt", "Zn", "Zn", "Zn", "Pt", "Pt", "Pt", "Pt", "Pt", "Pt", "Pt", "Pt", "Pt", "Zn", "Zn", "Zn"], "cartesian_positions_angstrom": [[-0.877, 5.796, -17.506], [-2.807, -0.211, -17.322], [-6.359, 5.001, -17.257], [-4.164, 6.873, -17.274], [-5.801, 1.784, -16.851], [-0.309, 1.685, -17.016], [-6.848, -2.41, -16.9], [-8.078, 3.108, -17.055], [-3.179, 2.27, -16.925], [-1.984, -1.396, -15.318], [-4.465, -0.037, -15.582], [-5.04, 5.69, -15.227], [-2.285, 6.28, -15.565], [-5.885, -4.531, -15.362], [-1.384, 3.557, -15.608], [-7.278, -0.016, -15.448], [-3.919, 3.661, -15.238], [-1.516, 8.59, -15.448], [-5.669, -2.101, -14.917], [-0.677, 1.123, -14.59], [-6.309, 1.496, -13.964], [-7.944, 3.144, -13.85], [-2.752, 0.312, -13.868], [-3.914, -1.867, -13.301], [-3.641, 6.918, -13.412], [-6.575, 5.565, -13.114], [-2.522, 4.469, -13.384], [-8.056, -1.12, -13.46], [-5.187, 3.513, -13.241], [-0.911, 2.736, -12.917], [-6.518, -2.832, -12.69], [-4.636, 0.809, -12.485], [-3.671, 8.262, -11.397], [-1.978, 1.029, -11.625], [-8.47, 2.167, -11.786], [-3.607, 2.854, -11.546], [-1.587, 6.547, -11.723], [-5.634, -1.13, -11.331], [-5.813, 4.787, -10.876], [-6.054, -4.175, -10.666], [-5.969, 2.446, -10.674], [-7.584, -6.088, -10.567], [-3.556, -0.542, -10.484], [-2.357, 4.512, -10.493], [-7.278, 0.307, -10.453], [-3.995, 6.219, -10.31], [-5.829, 3.259, -8.393], [-5.822, -3.392, -8.362], [-1.93, 3.468, -8.327], [-7.699, -6.626, -8.264], [-3.81, -0.013, -8.204], [-7.68, 0.016, -8.173], [-3.894, 6.642, -8.057], [-1.909, 1.189, -7.51], [-5.749, 1.108, -7.448], [-3.921, 4.387, -7.455], [-1.937, 7.8, -7.466], [-7.681, -2.219, -7.469], [-3.919, -2.241, -7.456], [-7.681, 4.415, -7.458], [-7.693, -2.221, -5.104], [-1.923, 7.773, -5.104], [-5.77, 1.11, -5.104], [-7.693, 4.442, -5.104], [-1.923, 1.11, -5.104], [-3.846, 4.442, -5.104], [-3.846, -2.221, -5.104], [-5.77, -1.11, -4.318], [-7.693, 2.221, -4.318], [-3.846, 2.221, -4.318], [-5.77, 5.552, -4.318], [-7.693, -4.442, -4.318], [-1.923, 5.552, -4.318], [-1.923, -1.11, -4.318], [-5.77, -1.11, -1.963], [-7.693, 2.221, -1.963], [-3.846, 2.221, -1.963], [-5.77, 5.552, -1.963], [-7.693, -4.442, -1.963], [-1.923, 5.552, -1.963], [-1.923, -1.11, -1.963], [-3.846, 0.0, -1.178], [-5.77, 3.331, -1.178], [-1.923, 3.331, -1.178], [-3.846, 6.662, -1.178], [-5.77, -3.331, -1.178], [-7.693, 0.0, -1.178], [-1.923, 9.993, -1.178], [-3.846, 0.0, 1.178], [-5.77, 3.331, 1.178], [-1.923, 3.331, 1.178], [-3.846, 6.662, 1.178], [-5.77, -3.331, 1.178], [-7.693, 0.0, 1.178], [-1.923, 9.993, 1.178], [-1.923, 1.11, 1.963], [-3.846, 4.442, 1.963], [-7.693, -2.221, 1.963], [-1.923, 7.773, 1.963], [-3.846, -2.221, 1.963], [-5.77, 1.11, 1.963], [-7.693, 4.442, 1.963], [-1.923, 1.11, 4.318], [-3.846, 4.442, 4.318], [-7.693, -2.221, 4.318], [-1.923, 7.773, 4.318], [-3.846, -2.221, 4.318], [-5.77, 1.11, 4.318], [-7.693, 4.442, 4.318], [-7.693, -4.442, 5.104], [-1.923, 5.552, 5.104], [-5.77, -1.11, 5.104], [-7.693, 2.221, 5.104], [-1.923, -1.11, 5.104], [-3.846, 2.221, 5.104], [-5.77, 5.552, 5.104], [-7.69, 2.263, 7.468], [-5.791, -1.105, 7.469], [-1.946, 5.581, 7.469], [-1.958, -1.12, 7.459], [-3.894, 2.242, 7.457], [-7.708, -4.452, 7.472], [-5.791, 5.561, 7.477], [-1.953, 3.333, 8.184], [-7.705, 0.049, 8.222], [-1.963, 9.961, 8.247], [-3.864, 0.02, 8.23], [-3.878, 6.67, 8.291], [-5.793, -3.328, 8.274], [-5.782, 3.37, 8.343], [-7.678, 0.122, 10.569], [-1.941, 3.418, 10.52], [-9.576, 3.369, 10.622], [-3.874, 0.058, 10.583], [-3.901, 6.718, 10.671], [-5.764, -3.285, 10.645], [-5.761, 3.396, 10.756], [-7.713, -2.116, 11.239], [-1.926, 1.172, 11.347], [-3.78, 4.533, 11.532], [-3.905, -2.122, 11.501], [-1.932, 7.694, 11.559], [-5.753, 1.136, 11.487], [-7.731, 4.508, 11.515], [-0.932, -0.489, 12.896], [-3.93, 2.302, 13.189], [-1.294, 2.406, 13.523], [-8.595, -1.816, 13.368], [-4.285, -1.982, 13.815], [-3.224, 4.649, 13.875], [-9.21, 0.549, 13.927], [-6.479, -5.604, 13.807], [-5.657, 0.706, 13.809], [-4.767, -4.118, 14.445], [-7.446, 2.064, 14.447], [-2.752, 0.3, 14.862], [-5.787, 3.789, 14.676], [-4.027, 7.034, 14.243], [-7.567, -3.532, 15.288], [-7.268, -1.055, 15.148], [-0.457, -0.305, 15.206], [-2.664, 2.602, 15.534], [-4.87, -0.743, 15.829], [-5.586, -2.948, 16.443], [-7.071, -5.412, 16.698], [-2.159, 8.495, 17.147], [-2.963, -1.977, 16.643], [-4.644, 1.358, 16.623], [-7.16, 2.292, 16.771], [-1.282, 4.061, 16.929], [-3.995, 4.055, 16.704], [-2.906, 6.212, 16.565], [-6.372, 4.81, 17.008], [-8.051, -0.041, 17.377], [-1.905, 0.494, 17.334], [-2.105, -1.288, 19.202], [-7.174, -2.0, 18.779], [-5.418, 3.229, 18.877], [-3.509, 1.224, 19.066], [-2.152, 6.52, 19.173], [-5.699, -4.282, 19.0], [-0.873, 2.206, 18.958], [-6.136, 0.594, 18.904], [-4.817, 6.068, 18.684], [-4.614, -1.64, 18.922], [-2.845, 3.949, 19.127], [-8.482, 3.092, 19.002], [-4.24, -3.146, 21.089], [-2.618, 2.354, 21.348], [-8.024, 1.178, 20.772], [-6.248, -1.089, 21.106], [-4.302, 4.696, 21.103], [-0.645, 0.261, 20.835], [-3.547, -0.284, 21.323], [-1.28, 4.861, 21.102], [-7.018, 3.925, 20.954], [-7.227, -3.755, 21.055], [-5.203, 1.779, 21.117], [-3.566, 7.226, 21.237], [-6.867, -5.577, 22.985], [-5.377, -0.304, 23.513], [-2.628, 5.841, 23.255], [-1.125, 3.231, 23.415], [-6.733, 2.242, 23.084], [-2.804, -1.789, 23.439], [-5.917, -2.972, 23.19], [-4.05, 3.48, 23.531], [-1.956, 8.503, 22.926], [-1.832, 0.658, 23.172], [-7.878, -0.232, 23.046], [-6.106, 5.06, 23.113]]}}, {"contact_face": "(111)", "contact_strains_percent": [4.7, 4.7], "area_angstrom2": 115.3, "formula": "Pt86Si161Zn28", "electron_barrier_eV": 0.64, "hole_barrier_eV": 0.48, "interface_energy_J_per_m2": -1.35, "rough_electron_barriers_at_the_semiconductors_upper_and_lower_faces_from_the_field_in_its_middle_eV": [0.55, 0.73], "k_mesh": [4, 4, 1], "largest_force_eV_per_angstrom": 0.06, "relaxation_settled": true, "thickest_mixed_layer_angstrom": 6.5, "contact_atoms": 114, "contact_atoms_over_3.6_angstrom_from_the_semiconductors": 36, "structure_from_the_learned_potential": {"lattice_angstrom": [[11.539, 0.0, 0.0], [-5.77, 9.993, 0.0], [-3.159, 1.063, 42.583]], "species": ["Si", "Zn", "Zn", "Zn", "Zn", "Pt", "Pt", "Zn", "Pt", "Si", "Pt", "Pt", "Pt", "Pt", "Pt", "Si", "Si", "Pt", "Si", "Pt", "Pt", "Si", "Zn", "Si", "Pt", "Zn", "Pt", "Pt", "Pt", "Si", "Pt", "Si", "Pt", "Pt", "Si", "Si", "Zn", "Pt", "Si", "Pt", "Pt", "Si", "Si", "Si", "Pt", "Si", "Pt", "Si", "Si", "Si", "Pt", "Si", "Si", "Si", "Si", "Si", "Si", "Si", "Si", "Si", "Si", "Si", "Si", "Si", "Si", "Si", "Si", "Si", "Si", "Si", "Si", "Si", "Si", "Si", "Si", "Si", "Si", "Si", "Si", "Si", "Si", "Si", "Si", "Si", "Si", "Si", "Si", "Si", "Si", "Si", "Si", "Si", "Si", "Si", "Si", "Si", "Si", "Si", "Si", "Si", "Si", "Si", "Si", "Si", "Si", "Si", "Si", "Si", "Si", "Si", "Si", "Si", "Si", "Si", "Si", "Si", "Si", "Si", "Si", "Si", "Si", "Si", "Si", "Si", "Si", "Si", "Si", "Si", "Si", "Si", "Si", "Si", "Si", "Si", "Si", "Si", "Si", "Si", "Si", "Si", "Si", "Si", "Si", "Si", "Si", "Si", "Si", "Si", "Si", "Si", "Si", "Si", "Si", "Si", "Si", "Si", "Si", "Si", "Si", "Si", "Si", "Si", "Si", "Si", "Si", "Si", "Si", "Si", "Si", "Si", "Si", "Si", "Si", "Si", "Si", "Si", "Si", "Si", "Si", "Pt", "Si", "Pt", "Si", "Pt", "Si", "Si", "Pt", "Pt", "Si", "Si", "Si", "Pt", "Pt", "Si", "Pt", "Pt", "Pt", "Pt", "Pt", "Zn", "Pt", "Zn", "Zn", "Pt", "Pt", "Si", "Si", "Si", "Si", "Si", "Pt", "Pt", "Pt", "Pt", "Pt", "Pt", "Pt", "Pt", "Pt", "Pt", "Pt", "Zn", "Zn", "Zn", "Zn", "Zn", "Si", "Pt", "Pt", "Pt", "Pt", "Pt", "Pt", "Pt", "Pt", "Zn", "Zn", "Zn", "Zn", "Pt", "Pt", "Pt", "Pt", "Pt", "Pt", "Pt", "Pt", "Pt", "Pt", "Pt", "Pt", "Zn", "Zn", "Zn", "Zn", "Pt", "Pt", "Pt", "Pt", "Pt", "Pt", "Pt", "Pt", "Pt", "Pt", "Pt", "Pt", "Zn", "Zn", "Zn", "Zn", "Pt", "Pt", "Pt", "Pt"], "cartesian_positions_angstrom": [[2.229, 4.829, -17.182], [-3.908, 9.691, -17.055], [2.418, 8.644, -17.003], [6.474, 2.37, -17.095], [-0.825, 3.696, -16.875], [9.128, 1.413, -17.268], [-1.082, 10.506, -16.664], [-4.787, 7.029, -17.031], [4.972, 9.026, -16.672], [-0.406, 1.178, -15.96], [4.204, 6.274, -16.588], [1.473, 2.265, -16.87], [7.948, 4.54, -16.684], [-1.414, 6.238, -16.453], [3.923, 3.424, -16.17], [5.856, 4.754, -15.759], [-0.469, 8.258, -17.132], [1.348, 6.532, -15.722], [2.963, 1.302, -15.228], [7.328, 0.507, -15.418], [-2.521, 8.701, -15.116], [8.566, 2.614, -15.291], [3.575, 8.048, -14.691], [-0.378, 5.077, -14.67], [6.333, 7.919, -14.605], [-3.168, 6.245, -14.635], [-0.85, 2.679, -14.166], [5.324, 2.011, -14.132], [4.74, 5.66, -13.83], [3.475, 3.497, -13.772], [1.643, 1.882, -13.373], [-0.508, 9.658, -14.3], [1.403, 8.594, -13.375], [7.368, 3.988, -13.765], [-3.916, 9.51, -13.414], [1.479, 6.301, -13.326], [8.616, 1.021, -13.268], [5.16, 10.056, -12.665], [5.267, 7.688, -12.462], [-0.133, 4.84, -12.232], [7.336, 6.468, -12.243], [6.613, 2.315, -12.17], [-2.541, 4.61, -12.034], [-0.258, 2.282, -11.541], [2.801, 4.948, -11.966], [3.145, 8.879, -11.716], [3.73, 2.269, -11.609], [5.285, 5.428, -11.466], [0.24, 8.866, -11.295], [-3.489, 8.856, -11.219], [7.718, 0.685, -10.744], [-0.456, 6.618, -10.614], [4.145, 0.187, -10.64], [1.801, 3.235, -10.633], [3.537, 6.801, -10.608], [0.415, 0.124, -10.498], [9.169, 2.732, -10.529], [5.443, 3.319, -10.451], [-2.855, 6.709, -10.364], [7.705, 0.052, -8.424], [0.025, 6.619, -8.28], [3.826, 6.714, -8.261], [1.86, 3.313, -8.263], [9.573, 3.272, -8.261], [-1.853, 10.01, -8.274], [-0.014, -0.009, -8.216], [5.726, 3.348, -8.152], [-3.734, 6.645, -8.198], [5.812, 7.748, -7.5], [1.908, 7.832, -7.499], [-0.048, 4.415, -7.473], [3.778, 4.472, -7.478], [1.951, 1.09, -7.478], [7.698, 4.426, -7.447], [5.815, 1.108, -7.446], [9.59, 1.079, -7.437], [-1.842, 7.794, -7.427], [7.693, 4.442, -5.104], [5.77, 7.773, -5.104], [9.616, 1.11, -5.104], [0.0, 4.442, -5.104], [-1.923, 7.773, -5.104], [1.923, 1.11, -5.104], [3.846, 4.442, -5.104], [1.923, 7.773, -5.104], [5.77, 1.11, -5.104], [-1.923, 5.552, -4.318], [-3.846, 8.883, -4.318], [0.0, 2.221, -4.318], [1.923, 5.552, -4.318], [0.0, 8.883, -4.318], [3.846, 2.221, -4.318], [5.77, 5.552, -4.318], [3.846, 8.883, -4.318], [7.693, 2.221, -4.318], [-1.923, 5.552, -1.963], [-3.846, 8.883, -1.963], [0.0, 2.221, -1.963], [1.923, 5.552, -1.963], [0.0, 8.883, -1.963], [3.846, 2.221, -1.963], [5.77, 5.552, -1.963], [3.846, 8.883, -1.963], [7.693, 2.221, -1.963], [0.0, 6.662, -1.178], [-1.923, 9.993, -1.178], [1.923, 3.331, -1.178], [3.846, 6.662, -1.178], [1.923, 9.993, -1.178], [5.77, 3.331, -1.178], [-3.846, 6.662, -1.178], [0.0, 0.0, -1.178], [-1.923, 3.331, -1.178], [0.0, 6.662, 1.178], [-1.923, 9.993, 1.178], [1.923, 3.331, 1.178], [3.846, 6.662, 1.178], [1.923, 9.993, 1.178], [5.77, 3.331, 1.178], [-3.846, 6.662, 1.178], [5.77, 9.993, 1.178], [-1.923, 3.331, 1.178], [1.923, 7.773, 1.963], [5.77, 1.11, 1.963], [3.846, 4.442, 1.963], [5.77, 7.773, 1.963], [9.616, 1.11, 1.963], [7.693, 4.442, 1.963], [-1.923, 7.773, 1.963], [1.923, 1.11, 1.963], [0.0, 4.442, 1.963], [1.923, 7.773, 4.318], [5.77, 1.11, 4.318], [3.846, 4.442, 4.318], [5.77, 7.773, 4.318], [9.616, 1.11, 4.318], [7.693, 4.442, 4.318], [-1.923, 7.773, 4.318], [1.923, 1.11, 4.318], [0.0, 4.442, 4.318], [3.846, 8.883, 5.104], [7.693, 2.221, 5.104], [5.77, 5.552, 5.104], [-3.846, 8.883, 5.104], [0.0, 2.221, 5.104], [-1.923, 5.552, 5.104], [0.0, 8.883, 5.104], [3.846, 2.221, 5.104], [1.923, 5.552, 5.104], [-0.042, 2.282, 7.417], [5.78, 5.532, 7.424], [7.684, 2.199, 7.468], [-3.838, 8.902, 7.458], [3.879, 8.861, 7.46], [-0.003, 8.866, 7.473], [3.836, 2.189, 7.477], [-1.925, 5.582, 7.502], [1.91, 5.57, 7.507], [0.021, 0.069, 8.159], [1.948, 9.94, 8.212], [1.911, 3.325, 8.228], [5.754, 3.316, 8.23], [3.873, 6.632, 8.238], [-3.871, 6.688, 8.244], [9.566, 3.359, 8.287], [-1.918, 9.964, 8.303], [0.002, 6.686, 8.366], [0.222, 0.738, 10.379], [1.354, 2.893, 10.46], [6.93, 6.439, 10.461], [4.552, 6.596, 10.477], [2.091, 9.837, 10.54], [5.805, 3.222, 10.576], [9.404, 3.453, 10.668], [-0.082, 6.652, 10.771], [-1.808, 9.907, 10.695], [5.963, 0.991, 11.354], [9.654, 1.168, 11.386], [-0.136, 4.427, 11.548], [7.513, 4.401, 11.586], [-1.898, 7.791, 11.806], [3.873, 8.501, 11.837], [1.519, 7.887, 12.068], [4.616, 4.651, 12.052], [-5.31, 9.091, 12.054], [2.416, 1.169, 11.938], [2.142, 3.425, 12.604], [-4.035, 7.185, 12.624], [5.062, 6.812, 13.043], [7.99, 2.583, 13.093], [4.458, 2.674, 13.381], [2.726, 6.187, 13.405], [6.211, 1.124, 13.71], [-0.722, 4.759, 13.826], [9.723, 0.76, 13.735], [0.926, 0.702, 13.729], [3.668, 0.297, 13.863], [-1.789, 7.066, 14.144], [1.778, 8.773, 14.244], [0.61, 6.64, 14.834], [9.24, 3.4, 14.893], [4.856, 4.741, 14.882], [-3.637, 8.767, 15.044], [0.488, 2.967, 15.196], [6.085, 7.035, 15.109], [-0.495, 9.007, 15.036], [5.203, 9.258, 15.125], [2.125, 4.678, 15.148], [8.04, 5.468, 15.104], [8.025, 1.176, 15.371], [3.315, 2.615, 15.45], [3.522, 9.681, 16.78], [-2.204, 10.013, 16.836], [0.67, 10.102, 16.817], [-0.82, 7.564, 16.911], [-5.152, 9.446, 17.185], [6.412, 5.06, 16.944], [0.633, 5.182, 16.978], [3.487, 4.922, 17.102], [-2.249, 5.175, 17.09], [7.8, 2.664, 17.145], [-1.026, 2.711, 17.22], [4.723, 7.228, 17.2], [5.183, 2.628, 17.136], [1.983, 7.513, 17.17], [-3.49, 7.479, 17.354], [1.701, 1.614, 17.058], [6.353, 1.611, 19.212], [3.45, 6.61, 19.246], [0.527, 1.674, 19.092], [-2.19, 6.724, 19.38], [3.367, 1.954, 18.916], [0.571, 6.765, 19.221], [9.261, 1.571, 19.186], [6.354, 6.843, 19.232], [1.913, 4.24, 19.122], [-0.776, 9.195, 19.094], [7.859, 4.324, 19.26], [4.835, 9.181, 19.303], [5.133, 4.253, 19.264], [2.038, 9.179, 19.214], [-0.791, 4.277, 19.238], [-3.445, 9.321, 19.375], [3.356, 3.474, 21.169], [0.5, 8.403, 21.401], [-2.241, 3.354, 21.352], [-5.129, 8.449, 21.439], [0.563, 3.386, 21.341], [-2.309, 8.243, 21.602], [6.489, 3.208, 21.386], [3.522, 8.246, 21.391], [-0.821, 5.888, 21.532], [1.92, 0.954, 21.381], [4.963, 5.881, 21.377], [7.85, 0.853, 21.35], [1.91, 5.908, 21.407], [4.636, 0.777, 21.177], [-3.767, 5.81, 21.424], [-0.867, 0.822, 21.413], [0.632, 5.041, 23.671], [3.4, 0.099, 23.631], [6.262, 4.866, 23.549], [9.093, -0.134, 23.532], [-2.33, 5.111, 23.663], [0.533, 0.032, 23.735], [3.482, 5.064, 23.47], [6.278, 0.322, 23.402], [-3.855, 7.332, 23.548], [-0.714, 2.525, 23.425], [1.913, 7.576, 23.473], [4.678, 2.538, 23.133], [-0.805, 7.702, 23.829], [2.03, 2.568, 23.465], [5.026, 7.415, 23.624], [8.068, 2.529, 23.623]]}, "structure_relaxed_in_r2scan": {"lattice_angstrom": [[11.539, 0.0, 0.0], [-5.77, 9.993, 0.0], [-3.233, 1.095, 42.54]], "species": ["Si", "Zn", "Zn", "Zn", "Zn", "Pt", "Pt", "Zn", "Pt", "Si", "Pt", "Pt", "Pt", "Pt", "Pt", "Si", "Si", "Pt", "Si", "Pt", "Pt", "Si", "Zn", "Si", "Pt", "Zn", "Pt", "Pt", "Pt", "Si", "Pt", "Si", "Pt", "Pt", "Si", "Si", "Zn", "Pt", "Si", "Pt", "Pt", "Si", "Si", "Si", "Pt", "Si", "Pt", "Si", "Si", "Si", "Pt", "Si", "Si", "Si", "Si", "Si", "Si", "Si", "Si", "Si", "Si", "Si", "Si", "Si", "Si", "Si", "Si", "Si", "Si", "Si", "Si", "Si", "Si", "Si", "Si", "Si", "Si", "Si", "Si", "Si", "Si", "Si", "Si", "Si", "Si", "Si", "Si", "Si", "Si", "Si", "Si", "Si", "Si", "Si", "Si", "Si", "Si", "Si", "Si", "Si", "Si", "Si", "Si", "Si", "Si", "Si", "Si", "Si", "Si", "Si", "Si", "Si", "Si", "Si", "Si", "Si", "Si", "Si", "Si", "Si", "Si", "Si", "Si", "Si", "Si", "Si", "Si", "Si", "Si", "Si", "Si", "Si", "Si", "Si", "Si", "Si", "Si", "Si", "Si", "Si", "Si", "Si", "Si", "Si", "Si", "Si", "Si", "Si", "Si", "Si", "Si", "Si", "Si", "Si", "Si", "Si", "Si", "Si", "Si", "Si", "Si", "Si", "Si", "Si", "Si", "Si", "Si", "Si", "Si", "Si", "Si", "Si", "Si", "Si", "Si", "Si", "Si", "Si", "Si", "Pt", "Si", "Pt", "Si", "Pt", "Si", "Si", "Pt", "Pt", "Si", "Si", "Si", "Pt", "Pt", "Si", "Pt", "Pt", "Pt", "Pt", "Pt", "Zn", "Pt", "Zn", "Zn", "Pt", "Pt", "Si", "Si", "Si", "Si", "Si", "Pt", "Pt", "Pt", "Pt", "Pt", "Pt", "Pt", "Pt", "Pt", "Pt", "Pt", "Zn", "Zn", "Zn", "Zn", "Zn", "Si", "Pt", "Pt", "Pt", "Pt", "Pt", "Pt", "Pt", "Pt", "Zn", "Zn", "Zn", "Zn", "Pt", "Pt", "Pt", "Pt", "Pt", "Pt", "Pt", "Pt", "Pt", "Pt", "Pt", "Pt", "Zn", "Zn", "Zn", "Zn", "Pt", "Pt", "Pt", "Pt", "Pt", "Pt", "Pt", "Pt", "Pt", "Pt", "Pt", "Pt", "Zn", "Zn", "Zn", "Zn", "Pt", "Pt", "Pt", "Pt"], "cartesian_positions_angstrom": [[2.27, 4.783, -17.188], [-3.853, 9.633, -17.057], [2.517, 8.619, -16.982], [6.494, 2.385, -17.132], [-0.739, 3.683, -16.907], [9.375, 1.324, -17.253], [-0.971, 10.429, -16.694], [-4.754, 7.012, -17.031], [5.061, 9.081, -16.531], [-0.34, 1.205, -15.606], [4.282, 6.234, -16.549], [1.46, 2.174, -16.791], [7.959, 4.509, -16.687], [-1.428, 6.182, -16.478], [3.933, 3.378, -16.178], [5.89, 4.665, -15.67], [-0.6, 8.174, -17.262], [1.426, 6.448, -15.707], [3.125, 1.237, -15.249], [7.358, 0.532, -15.469], [-2.419, 8.677, -15.077], [8.635, 2.559, -15.428], [3.58, 8.001, -14.682], [-0.356, 5.148, -14.629], [6.38, 7.812, -14.569], [-3.101, 6.223, -14.594], [-1.021, 2.848, -13.938], [5.317, 2.078, -14.096], [4.686, 5.615, -13.829], [3.369, 3.446, -13.78], [1.482, 1.81, -13.699], [-0.447, 9.738, -14.272], [1.436, 8.637, -13.353], [7.534, 3.895, -13.833], [-3.898, 9.48, -13.443], [1.534, 6.336, -13.313], [8.586, 1.051, -13.273], [5.1, 9.914, -12.755], [5.282, 7.578, -12.444], [-0.112, 4.901, -12.167], [7.377, 6.351, -12.224], [6.656, 2.357, -12.18], [-2.504, 4.545, -12.005], [-0.254, 2.292, -11.541], [2.822, 4.949, -11.947], [3.132, 8.917, -11.651], [3.525, 2.226, -11.662], [5.32, 5.344, -11.485], [0.202, 8.924, -11.293], [-3.579, 8.906, -11.212], [7.664, 0.698, -10.721], [-0.497, 6.692, -10.592], [4.075, 0.184, -10.617], [1.725, 3.328, -10.596], [3.595, 6.81, -10.61], [0.32, 0.168, -10.552], [9.191, 2.688, -10.491], [5.312, 3.215, -10.496], [-2.874, 6.822, -10.353], [7.697, 0.066, -8.39], [0.02, 6.639, -8.273], [3.838, 6.726, -8.256], [1.86, 3.336, -8.247], [9.574, 3.288, -8.242], [-1.876, 10.011, -8.263], [-0.045, 0.011, -8.245], [5.704, 3.335, -8.198], [-3.756, 6.67, -8.195], [5.804, 7.774, -7.495], [1.908, 7.842, -7.501], [-0.052, 4.434, -7.463], [3.786, 4.482, -7.477], [1.93, 1.102, -7.485], [7.676, 4.434, -7.47], [5.794, 1.114, -7.444], [9.576, 1.096, -7.426], [-1.854, 7.799, -7.422], [7.693, 4.442, -5.104], [5.77, 7.773, -5.104], [9.616, 1.11, -5.104], [0.0, 4.442, -5.104], [-1.923, 7.773, -5.104], [1.923, 1.11, -5.104], [3.846, 4.442, -5.104], [1.923, 7.773, -5.104], [5.77, 1.11, -5.104], [-1.923, 5.552, -4.318], [-3.846, 8.883, -4.318], [0.0, 2.221, -4.318], [1.923, 5.552, -4.318], [0.0, 8.883, -4.318], [3.846, 2.221, -4.318], [5.77, 5.552, -4.318], [3.846, 8.883, -4.318], [7.693, 2.221, -4.318], [-1.923, 5.552, -1.963], [-3.846, 8.883, -1.963], [0.0, 2.221, -1.963], [1.923, 5.552, -1.963], [0.0, 8.883, -1.963], [3.846, 2.221, -1.963], [5.77, 5.552, -1.963], [3.846, 8.883, -1.963], [7.693, 2.221, -1.963], [0.0, 6.662, -1.178], [-1.923, 9.993, -1.178], [1.923, 3.331, -1.178], [3.846, 6.662, -1.178], [1.923, 9.993, -1.178], [5.77, 3.331, -1.178], [-3.846, 6.662, -1.178], [0.0, 0.0, -1.178], [-1.923, 3.331, -1.178], [0.0, 6.662, 1.178], [-1.923, 9.993, 1.178], [1.923, 3.331, 1.178], [3.846, 6.662, 1.178], [1.923, 9.993, 1.178], [5.77, 3.331, 1.178], [-3.846, 6.662, 1.178], [5.77, 9.993, 1.178], [-1.923, 3.331, 1.178], [1.923, 7.773, 1.963], [5.77, 1.11, 1.963], [3.846, 4.442, 1.963], [5.77, 7.773, 1.963], [9.616, 1.11, 1.963], [7.693, 4.442, 1.963], [-1.923, 7.773, 1.963], [1.923, 1.11, 1.963], [0.0, 4.442, 1.963], [1.923, 7.773, 4.318], [5.77, 1.11, 4.318], [3.846, 4.442, 4.318], [5.77, 7.773, 4.318], [9.616, 1.11, 4.318], [7.693, 4.442, 4.318], [-1.923, 7.773, 4.318], [1.923, 1.11, 4.318], [0.0, 4.442, 4.318], [3.846, 8.883, 5.104], [7.693, 2.221, 5.104], [5.77, 5.552, 5.104], [-3.846, 8.883, 5.104], [0.0, 2.221, 5.104], [-1.923, 5.552, 5.104], [0.0, 8.883, 5.104], [3.846, 2.221, 5.104], [1.923, 5.552, 5.104], [-0.034, 2.275, 7.421], [5.79, 5.54, 7.428], [7.69, 2.196, 7.474], [-3.83, 8.897, 7.45], [3.877, 8.854, 7.46], [0.002, 8.864, 7.468], [3.84, 2.193, 7.477], [-1.92, 5.572, 7.508], [1.911, 5.562, 7.502], [0.023, 0.054, 8.15], [1.948, 9.938, 8.224], [1.913, 3.324, 8.237], [5.76, 3.324, 8.234], [3.869, 6.624, 8.237], [-3.856, 6.695, 8.258], [9.574, 3.346, 8.299], [-1.914, 9.968, 8.285], [0.008, 6.681, 8.356], [0.208, 0.756, 10.359], [1.337, 2.902, 10.48], [6.921, 6.478, 10.464], [4.539, 6.589, 10.478], [2.098, 9.844, 10.558], [5.81, 3.224, 10.575], [9.392, 3.463, 10.676], [-0.105, 6.66, 10.76], [-1.803, 9.898, 10.665], [5.955, 0.983, 11.343], [9.644, 1.179, 11.405], [-0.149, 4.436, 11.557], [7.5, 4.419, 11.574], [-1.901, 7.791, 11.777], [3.834, 8.467, 11.841], [1.495, 7.872, 12.127], [4.626, 4.659, 12.079], [-5.389, 9.132, 12.068], [2.408, 1.153, 11.909], [2.114, 3.392, 12.657], [-4.053, 7.266, 12.605], [5.035, 6.807, 13.077], [8.004, 2.627, 13.13], [4.47, 2.69, 13.432], [2.717, 6.162, 13.397], [6.224, 1.173, 13.701], [-0.712, 4.773, 13.831], [9.717, 0.753, 13.756], [0.92, 0.716, 13.733], [3.662, 0.363, 13.87], [-1.792, 7.091, 14.108], [1.801, 8.787, 14.306], [0.591, 6.659, 14.822], [9.23, 3.463, 14.916], [4.91, 4.715, 14.89], [-3.612, 8.79, 15.048], [0.468, 2.97, 15.17], [6.114, 7.048, 15.081], [-0.513, 9.037, 15.013], [5.224, 9.28, 15.151], [2.111, 4.68, 15.145], [8.081, 5.532, 15.163], [8.02, 1.172, 15.394], [3.246, 2.612, 15.468], [3.517, 9.653, 16.77], [-2.171, 10.029, 16.844], [0.68, 10.066, 16.823], [-0.872, 7.563, 16.882], [-5.146, 9.43, 17.199], [6.439, 5.112, 16.961], [0.625, 5.195, 16.956], [3.489, 4.932, 17.058], [-2.244, 5.154, 17.166], [7.78, 2.682, 17.135], [-1.01, 2.794, 17.254], [4.747, 7.215, 17.193], [5.173, 2.634, 17.112], [1.993, 7.5, 17.116], [-3.47, 7.484, 17.373], [1.721, 1.586, 17.096], [6.314, 1.574, 19.18], [3.451, 6.575, 19.229], [0.499, 1.648, 19.086], [-2.198, 6.723, 19.426], [3.374, 1.978, 18.91], [0.574, 6.814, 19.174], [9.241, 1.552, 19.119], [6.364, 6.899, 19.233], [1.931, 4.247, 19.103], [-0.767, 9.184, 19.1], [7.821, 4.315, 19.267], [4.819, 9.173, 19.304], [5.135, 4.271, 19.244], [2.088, 9.159, 19.187], [-0.728, 4.364, 19.281], [-3.408, 9.317, 19.353], [3.391, 3.499, 21.153], [0.514, 8.438, 21.363], [-2.231, 3.356, 21.263], [-5.138, 8.487, 21.425], [0.593, 3.332, 21.318], [-2.31, 8.262, 21.631], [6.476, 3.143, 21.35], [3.532, 8.176, 21.402], [-0.823, 5.943, 21.567], [1.927, 0.924, 21.346], [5.012, 5.896, 21.369], [7.827, 0.83, 21.307], [1.868, 5.878, 21.352], [4.633, 0.792, 21.195], [-3.802, 5.782, 21.415], [-0.988, 0.814, 21.384], [0.642, 5.02, 23.649], [3.388, 0.087, 23.669], [6.211, 4.774, 23.531], [9.022, -0.193, 23.53], [-2.296, 4.999, 23.62], [0.452, 0.155, 23.628], [3.474, 5.122, 23.426], [6.297, 0.295, 23.388], [-3.789, 7.213, 23.515], [-0.708, 2.581, 23.401], [1.904, 7.478, 23.434], [4.696, 2.526, 23.144], [-0.756, 7.712, 23.826], [2.063, 2.546, 23.414], [5.125, 7.44, 23.67], [8.127, 2.461, 23.535]]}}, {"contact_face": "(111)", "contact_strains_percent": [6.7, 6.7], "area_angstrom2": 89.7, "formula": "Pt65Si111Zn21", "electron_barrier_eV": 0.71, "hole_barrier_eV": 0.41, "interface_energy_J_per_m2": -1.79, "depth_of_the_deepest_atom_whose_bonding_differs_from_the_bulks_angstrom": 3.9, "k_mesh": [4, 4, 1], "largest_force_eV_per_angstrom": 0.325, "relaxation_settled": true, "thickest_mixed_layer_angstrom": 6.5, "contact_atoms": 86, "contact_atoms_over_3.6_angstrom_from_the_semiconductors": 25, "structure_from_the_learned_potential": {"lattice_angstrom": [[-1.923, 9.993, 0.0], [-7.693, -6.662, 0.0], [2.86, -1.914, 38.882]], "species": ["Si", "Si", "Si", "Zn", "Pt", "Si", "Zn", "Pt", "Pt", "Pt", "Pt", "Pt", "Pt", "Pt", "Zn", "Pt", "Si", "Si", "Pt", "Pt", "Zn", "Pt", "Si", "Zn", "Zn", "Si", "Si", "Pt", "Si", "Pt", "Si", "Pt", "Pt", "Pt", "Si", "Si", "Pt", "Si", "Si", "Si", "Si", "Si", "Si", "Pt", "Si", "Si", "Si", "Si", "Si", "Si", "Si", "Si", "Si", "Si", "Si", "Si", "Si", "Si", "Si", "Si", "Si", "Si", "Si", "Si", "Si", "Si", "Si", "Si", "Si", "Si", "Si", "Si", "Si", "Si", "Si", "Si", "Si", "Si", "Si", "Si", "Si", "Si", "Si", "Si", "Si", "Si", "Si", "Si", "Si", "Si", "Si", "Si", "Si", "Si", "Si", "Si", "Si", "Si", "Si", "Si", "Si", "Si", "Si", "Si", "Si", "Si", "Si", "Si", "Si", "Si", "Si", "Si", "Si", "Si", "Si", "Si", "Si", "Si", "Si", "Si", "Si", "Si", "Si", "Si", "Si", "Si", "Si", "Si", "Pt", "Pt", "Pt", "Si", "Pt", "Pt", "Si", "Pt", "Pt", "Pt", "Pt", "Si", "Pt", "Si", "Si", "Si", "Si", "Zn", "Si", "Pt", "Pt", "Pt", "Pt", "Pt", "Pt", "Pt", "Pt", "Zn", "Pt", "Zn", "Zn", "Zn", "Zn", "Pt", "Pt", "Pt", "Pt", "Pt", "Pt", "Zn", "Zn", "Zn", "Pt", "Pt", "Pt", "Pt", "Pt", "Pt", "Pt", "Pt", "Pt", "Zn", "Zn", "Zn", "Pt", "Pt", "Pt", "Pt", "Pt", "Pt", "Pt", "Pt", "Pt", "Zn", "Zn", "Zn", "Pt", "Pt", "Pt"], "cartesian_positions_angstrom": [[-7.712, 4.05, -16.826], [-3.443, 4.594, -16.71], [-3.19, -0.135, -16.546], [-6.297, -0.941, -16.387], [-3.639, -2.562, -16.494], [-8.119, -3.114, -16.693], [-2.843, 7.747, -16.25], [-2.429, 2.353, -16.507], [-5.097, 1.336, -16.168], [-0.753, 0.228, -16.084], [-5.577, 4.406, -15.688], [-7.946, 1.816, -16.034], [-6.258, -4.008, -15.479], [-1.307, 5.784, -15.65], [-0.919, 2.156, -14.392], [-2.981, 4.009, -14.316], [-4.701, -2.483, -14.396], [-4.894, 2.598, -14.193], [-7.167, 2.802, -13.526], [-2.49, -1.528, -14.188], [-4.698, 0.065, -13.939], [-6.839, -1.596, -13.872], [-7.874, 0.539, -13.905], [-5.027, 5.791, -13.654], [-2.129, 9.66, -13.712], [-2.675, 6.777, -13.609], [-1.108, 3.994, -12.655], [-5.589, -4.102, -12.715], [-2.575, -0.041, -12.327], [-3.723, 2.038, -12.154], [-8.234, 3.807, -11.65], [-3.332, 5.08, -11.828], [-0.753, 1.611, -11.843], [-9.03, 1.28, -11.78], [-6.67, -1.71, -11.549], [-5.687, 5.022, -11.242], [-6.251, 2.787, -10.73], [-2.217, 3.253, -10.618], [-3.303, 7.026, -10.554], [-4.759, 0.666, -10.549], [-7.229, 0.322, -10.489], [-0.74, -0.419, -10.432], [-4.906, -2.961, -10.502], [-3.129, -1.263, -10.35], [-5.842, 3.264, -8.419], [-1.942, 3.343, -8.268], [-3.856, 0.05, -8.288], [-5.714, -3.352, -8.292], [-3.747, 6.683, -8.241], [-0.062, -0.015, -8.208], [-7.632, -0.004, -8.2], [-3.906, 4.421, -7.528], [-3.809, -2.206, -7.487], [-7.694, 4.417, -7.51], [-7.661, -2.244, -7.5], [-5.754, 1.132, -7.414], [-1.946, 1.138, -7.445], [-1.865, 7.777, -7.414], [-7.693, -2.221, -5.104], [-1.923, 7.773, -5.104], [-5.77, 1.11, -5.104], [-7.693, 4.442, -5.104], [-1.923, 1.11, -5.104], [-3.846, 4.442, -5.104], [-3.846, -2.221, -5.104], [-5.77, -1.11, -4.318], [-7.693, 2.221, -4.318], [-3.846, 2.221, -4.318], [-5.77, 5.552, -4.318], [-7.693, -4.442, -4.318], [-1.923, 5.552, -4.318], [-1.923, -1.11, -4.318], [-5.77, -1.11, -1.963], [-7.693, 2.221, -1.963], [-3.846, 2.221, -1.963], [-5.77, 5.552, -1.963], [-7.693, -4.442, -1.963], [-1.923, 5.552, -1.963], [-1.923, -1.11, -1.963], [-3.846, 0.0, -1.178], [-5.77, 3.331, -1.178], [-1.923, 3.331, -1.178], [-3.846, 6.662, -1.178], [-5.77, -3.331, -1.178], [-7.693, 0.0, -1.178], [-1.923, 9.993, -1.178], [-3.846, 0.0, 1.178], [-5.77, 3.331, 1.178], [-1.923, 3.331, 1.178], [-3.846, 6.662, 1.178], [-5.77, -3.331, 1.178], [-7.693, 0.0, 1.178], [-1.923, 9.993, 1.178], [-1.923, 1.11, 1.963], [-3.846, 4.442, 1.963], [-7.693, -2.221, 1.963], [-1.923, 7.773, 1.963], [-3.846, -2.221, 1.963], [-5.77, 1.11, 1.963], [-7.693, 4.442, 1.963], [-1.923, 1.11, 4.318], [-3.846, 4.442, 4.318], [-7.693, -2.221, 4.318], [-1.923, 7.773, 4.318], [-3.846, -2.221, 4.318], [-5.77, 1.11, 4.318], [-7.693, 4.442, 4.318], [-7.693, -4.442, 5.104], [-1.923, 5.552, 5.104], [-5.77, -1.11, 5.104], [-7.693, 2.221, 5.104], [-1.923, -1.11, 5.104], [-3.846, 2.221, 5.104], [-5.77, 5.552, 5.104], [-5.808, -1.154, 7.434], [-1.97, -1.18, 7.458], [-5.772, 5.509, 7.496], [-3.947, 2.238, 7.46], [-7.701, 2.158, 7.501], [-7.705, -4.389, 7.436], [-1.997, 5.54, 7.509], [-0.071, 0.044, 8.105], [-3.872, 0.006, 8.136], [-5.724, -3.328, 8.338], [-1.984, 3.258, 8.272], [-5.819, 3.323, 8.476], [-7.689, -0.068, 8.352], [-3.893, 6.635, 8.38], [-7.981, 3.148, 9.838], [-6.884, -3.947, 10.395], [-1.22, 4.927, 9.974], [-5.38, -0.608, 10.298], [-4.356, -2.705, 10.474], [-5.367, 2.706, 10.836], [-0.644, 0.7, 10.474], [-3.108, -0.105, 10.424], [-2.359, 2.489, 10.575], [-7.325, 0.489, 10.665], [-3.623, 6.556, 10.734], [-5.091, 4.95, 11.372], [-2.197, 8.724, 11.713], [-1.553, 6.264, 11.942], [-7.361, 2.715, 12.21], [-0.798, 3.566, 11.994], [-5.395, -3.786, 12.247], [-2.82, -1.588, 12.388], [-3.691, 1.396, 12.323], [-7.128, -5.485, 12.72], [-6.144, 4.563, 13.497], [-7.91, 0.817, 13.522], [-3.242, 6.8, 13.631], [-1.955, 2.286, 13.716], [-1.057, 4.919, 13.866], [-3.533, 0.014, 14.3], [-4.366, -2.684, 14.019], [-1.034, -0.476, 14.098], [-5.417, 1.991, 13.838], [-3.684, 4.259, 13.968], [-6.04, -0.738, 14.154], [-8.131, 3.113, 14.703], [-6.905, -3.475, 14.313], [-6.339, 3.151, 16.398], [-0.992, 3.469, 16.198], [-2.594, -1.957, 16.025], [-1.769, 7.992, 15.879], [-3.689, 2.724, 15.981], [-5.817, -2.31, 16.309], [-1.831, 0.871, 16.24], [-5.714, 5.617, 16.018], [-7.814, -0.614, 16.257], [-6.644, -5.021, 16.289], [-2.929, 5.533, 16.086], [-5.353, 0.475, 16.388], [-0.15, -0.198, 17.912], [-4.411, 4.523, 18.167], [-5.969, -1.026, 18.667], [-3.15, -0.285, 18.202], [-7.251, 4.559, 18.561], [-1.43, 5.125, 18.38], [-4.912, 1.975, 18.457], [-7.07, -3.422, 18.339], [-3.022, 7.284, 18.158], [-2.329, 2.438, 18.317], [-3.923, -2.959, 18.214], [-7.624, 1.247, 18.063], [-3.152, 1.259, 20.607], [-5.202, -3.388, 20.554], [-1.2, 6.916, 20.424], [-6.168, 0.986, 20.427], [-0.424, 1.597, 20.03], [-4.226, 6.347, 20.288], [-8.166, 2.804, 20.15], [-2.839, 3.98, 20.329], [-4.105, -1.1, 20.511], [-5.613, 3.942, 20.651], [-7.774, -2.298, 20.627], [-1.272, -1.061, 20.212]]}, "structure_relaxed_in_r2scan": {"lattice_angstrom": [[-1.923, 9.993, 0.0], [-7.693, -6.662, 0.0], [2.904, -1.827, 38.753]], "species": ["Si", "Si", "Si", "Zn", "Pt", "Si", "Zn", "Pt", "Pt", "Pt", "Pt", "Pt", "Pt", "Pt", "Zn", "Pt", "Si", "Si", "Pt", "Pt", "Zn", "Pt", "Si", "Zn", "Zn", "Si", "Si", "Pt", "Si", "Pt", "Si", "Pt", "Pt", "Pt", "Si", "Si", "Pt", "Si", "Si", "Si", "Si", "Si", "Si", "Pt", "Si", "Si", "Si", "Si", "Si", "Si", "Si", "Si", "Si", "Si", "Si", "Si", "Si", "Si", "Si", "Si", "Si", "Si", "Si", "Si", "Si", "Si", "Si", "Si", "Si", "Si", "Si", "Si", "Si", "Si", "Si", "Si", "Si", "Si", "Si", "Si", "Si", "Si", "Si", "Si", "Si", "Si", "Si", "Si", "Si", "Si", "Si", "Si", "Si", "Si", "Si", "Si", "Si", "Si", "Si", "Si", "Si", "Si", "Si", "Si", "Si", "Si", "Si", "Si", "Si", "Si", "Si", "Si", "Si", "Si", "Si", "Si", "Si", "Si", "Si", "Si", "Si", "Si", "Si", "Si", "Si", "Si", "Si", "Si", "Pt", "Pt", "Pt", "Si", "Pt", "Pt", "Si", "Pt", "Pt", "Pt", "Pt", "Si", "Pt", "Si", "Si", "Si", "Si", "Zn", "Si", "Pt", "Pt", "Pt", "Pt", "Pt", "Pt", "Pt", "Pt", "Zn", "Pt", "Zn", "Zn", "Zn", "Zn", "Pt", "Pt", "Pt", "Pt", "Pt", "Pt", "Zn", "Zn", "Zn", "Pt", "Pt", "Pt", "Pt", "Pt", "Pt", "Pt", "Pt", "Pt", "Zn", "Zn", "Zn", "Pt", "Pt", "Pt", "Pt", "Pt", "Pt", "Pt", "Pt", "Pt", "Zn", "Zn", "Zn", "Pt", "Pt", "Pt"], "cartesian_positions_angstrom": [[-7.842, 4.113, -16.811], [-3.966, 4.182, -16.875], [-3.137, -0.32, -16.53], [-6.396, -1.197, -16.255], [-3.468, -2.738, -16.379], [-8.302, -3.089, -16.624], [-2.702, 7.702, -16.266], [-2.525, 2.26, -16.481], [-5.068, 1.022, -16.16], [-0.72, 0.2, -16.12], [-5.853, 4.355, -15.451], [-7.812, 1.802, -15.972], [-6.368, -3.913, -15.423], [-1.226, 5.798, -15.529], [-1.018, 2.052, -14.381], [-2.968, 3.975, -14.382], [-4.638, -2.528, -14.37], [-4.846, 2.483, -14.304], [-7.079, 2.697, -13.404], [-2.393, -1.523, -14.106], [-4.59, -0.002, -13.833], [-6.734, -1.615, -13.595], [-7.789, 0.491, -13.854], [-4.89, 5.806, -13.653], [-1.972, 9.652, -13.774], [-2.584, 6.727, -13.603], [-1.048, 3.985, -12.74], [-5.433, -4.202, -12.738], [-2.423, 0.001, -12.29], [-3.617, 2.062, -12.205], [-8.152, 3.773, -11.567], [-3.255, 5.002, -11.842], [-0.614, 1.658, -11.86], [-9.036, 1.278, -11.772], [-6.039, -1.155, -11.411], [-5.614, 4.982, -11.227], [-6.149, 2.718, -10.647], [-2.079, 3.23, -10.647], [-3.25, 6.97, -10.589], [-4.69, 0.676, -10.659], [-7.326, 0.496, -10.334], [-0.649, -0.372, -10.407], [-4.88, -3.029, -10.517], [-2.99, -1.305, -10.389], [-5.815, 3.27, -8.369], [-1.933, 3.335, -8.286], [-3.844, 0.032, -8.345], [-5.716, -3.356, -8.311], [-3.761, 6.664, -8.257], [-0.042, -0.007, -8.178], [-7.652, 0.027, -8.091], [-3.886, 4.414, -7.518], [-3.812, -2.21, -7.487], [-7.677, 4.425, -7.5], [-7.661, -2.246, -7.508], [-5.727, 1.125, -7.405], [-1.954, 1.131, -7.456], [-1.906, 7.786, -7.401], [-7.693, -2.221, -5.104], [-1.923, 7.773, -5.104], [-5.77, 1.11, -5.104], [-7.693, 4.442, -5.104], [-1.923, 1.11, -5.104], [-3.846, 4.442, -5.104], [-3.846, -2.221, -5.104], [-5.77, -1.11, -4.318], [-7.693, 2.221, -4.318], [-3.846, 2.221, -4.318], [-5.77, 5.552, -4.318], [-7.693, -4.442, -4.318], [-1.923, 5.552, -4.318], [-1.923, -1.11, -4.318], [-5.77, -1.11, -1.963], [-7.693, 2.221, -1.963], [-3.846, 2.221, -1.963], [-5.77, 5.552, -1.963], [-7.693, -4.442, -1.963], [-1.923, 5.552, -1.963], [-1.923, -1.11, -1.963], [-3.846, 0.0, -1.178], [-5.77, 3.331, -1.178], [-1.923, 3.331, -1.178], [-3.846, 6.662, -1.178], [-5.77, -3.331, -1.178], [-7.693, 0.0, -1.178], [-1.923, 9.993, -1.178], [-3.846, 0.0, 1.178], [-5.77, 3.331, 1.178], [-1.923, 3.331, 1.178], [-3.846, 6.662, 1.178], [-5.77, -3.331, 1.178], [-7.693, 0.0, 1.178], [-1.923, 9.993, 1.178], [-1.923, 1.11, 1.963], [-3.846, 4.442, 1.963], [-7.693, -2.221, 1.963], [-1.923, 7.773, 1.963], [-3.846, -2.221, 1.963], [-5.77, 1.11, 1.963], [-7.693, 4.442, 1.963], [-1.923, 1.11, 4.318], [-3.846, 4.442, 4.318], [-7.693, -2.221, 4.318], [-1.923, 7.773, 4.318], [-3.846, -2.221, 4.318], [-5.77, 1.11, 4.318], [-7.693, 4.442, 4.318], [-7.693, -4.442, 5.104], [-1.923, 5.552, 5.104], [-5.77, -1.11, 5.104], [-7.693, 2.221, 5.104], [-1.923, -1.11, 5.104], [-3.846, 2.221, 5.104], [-5.77, 5.552, 5.104], [-5.807, -1.158, 7.43], [-1.948, -1.177, 7.455], [-5.774, 5.504, 7.502], [-3.925, 2.225, 7.456], [-7.692, 2.17, 7.513], [-7.719, -4.393, 7.428], [-1.987, 5.518, 7.51], [-0.071, 0.059, 8.152], [-3.861, -0.009, 8.121], [-5.746, -3.345, 8.322], [-1.979, 3.257, 8.286], [-5.786, 3.314, 8.455], [-7.702, -0.056, 8.321], [-3.883, 6.636, 8.349], [-7.958, 3.13, 9.838], [-6.858, -4.02, 10.419], [-1.242, 4.939, 10.049], [-5.544, -0.688, 10.285], [-4.34, -2.681, 10.414], [-5.272, 2.725, 10.804], [-0.701, 0.639, 10.545], [-3.421, 0.065, 10.49], [-2.295, 2.485, 10.584], [-7.398, 0.516, 10.652], [-3.588, 6.604, 10.705], [-5.028, 4.961, 11.268], [-2.013, 8.738, 11.792], [-1.581, 6.278, 11.992], [-7.254, 2.698, 12.203], [-0.733, 3.54, 12.0], [-5.346, -3.746, 12.217], [-2.66, -1.459, 12.287], [-3.643, 1.403, 12.444], [-7.023, -5.436, 12.816], [-6.054, 4.582, 13.362], [-7.75, 0.759, 13.489], [-3.313, 6.758, 13.633], [-1.842, 2.271, 13.73], [-1.058, 4.922, 13.832], [-3.412, 0.041, 14.435], [-4.174, -2.675, 13.91], [-0.94, -0.517, 14.134], [-5.337, 2.041, 13.935], [-3.632, 4.182, 13.963], [-5.863, -0.733, 14.097], [-8.007, 3.027, 14.713], [-6.792, -3.34, 14.312], [-6.312, 3.094, 16.486], [-0.934, 3.459, 16.169], [-2.478, -1.97, 16.032], [-1.681, 7.849, 15.809], [-3.631, 2.703, 16.04], [-5.539, -2.307, 16.236], [-1.657, 0.899, 16.276], [-5.68, 5.606, 16.017], [-7.68, -0.731, 16.151], [-6.558, -5.012, 16.171], [-2.887, 5.457, 16.072], [-5.282, 0.476, 16.402], [0.068, -0.324, 17.762], [-4.385, 4.574, 18.148], [-5.843, -1.07, 18.618], [-3.077, -0.193, 18.2], [-7.189, 4.686, 18.466], [-1.301, 5.129, 18.339], [-4.773, 1.994, 18.472], [-6.995, -3.312, 18.215], [-2.94, 7.197, 18.132], [-2.214, 2.46, 18.35], [-3.765, -2.889, 18.256], [-7.524, 1.078, 17.982], [-3.033, 1.34, 20.725], [-5.293, -3.304, 20.459], [-1.064, 6.875, 20.359], [-6.052, 0.909, 20.362], [-0.146, 1.523, 19.786], [-4.154, 6.432, 20.375], [-8.006, 2.751, 19.995], [-2.912, 4.094, 20.221], [-3.958, -1.11, 20.477], [-5.663, 4.106, 20.608], [-7.912, -2.492, 20.704], [-1.133, -1.045, 20.065]]}}], "notes_on_the_results": {"notes": ["in all of its cells the two crystals have mixed, so the interface isn't abrupt: the barrier there is that of the mixed layer found, and not of the contact's own crystal and face, and the interface energy includes the heat of that reaction, as far as this thin cell and short search let it go", "the search could add or remove atoms at the chemical potentials given, as if from a reservoir, and the interface energy includes what that gained; had the two crystals been their only source, with pure elements left over, the same cells would give −1.59 J/m², or less if those elements reacted in turn"]}, "run_times": ["structure search with the learned potential PET-MAD, 3 runs (197 to 275 atoms): 982 to 1,303 s each on 16 vCPUs (AMD EPYC).", "r²SCAN relaxation in our DFT code, 2 runs (197 to 211 atoms): 874 to 1,009 s each on 16 vCPUs (Intel Xeon).", "r²SCAN single point in our DFT code (211 atoms): 548 s on 60 vCPUs (AMD EPYC).", "r²SCAN relaxation in our DFT code (275 atoms): 383 s on 60 vCPUs (AMD EPYC).", "r²SCAN single point in our DFT code, 2 runs (197 to 275 atoms): 266 to 513 s each on 60 vCPUs (AMD EPYC)."]}